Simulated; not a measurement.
{"formula": "Cs2K2B10O17", "space_group": "C2/c", "property": "electric field gradients and quadrupole couplings", "method": {"name": "r²SCAN", "program": "dft", "known_error": "In our tests on 74 crystals, 83 quadrupole couplings of various elements lay typically 10% from the measured ones, and within 25% four times in five, though small ones can be far off."}, "notes": ["The gradients are for atoms at rest. Vzz is the tensor's principal value of largest size. A coupling is the size of eQVzz/h, for the isotope's tabulated quadrupole moment Q (Stone, IAEA, INDC(NDS)-0833, 2021). A site's number counts its element's sites in the structure's order.", "The remaining notes are on the crystal's structure and ground state.", "The gap in r²SCAN is typically 20 to 30% too narrow, by our tests."], "caution": "Some of these results are doubtful; see the notes after them.", "values": {"sites": {"Cs": {"Vzz_1e21_V_per_m2": -6.85, "asymmetry": 0.42, "isotope": "133Cs", "quadrupole_coupling_size_MHz": 0.568, "highest_NQR_line_MHz": 0.12}, "K": {"Vzz_1e21_V_per_m2": 3.02, "asymmetry": 0.98, "isotope": "39K", "quadrupole_coupling_size_MHz": 4.4, "highest_NQR_line_MHz": 2.53}, "B1": {"Vzz_1e21_V_per_m2": 2.61, "asymmetry": 0.18, "Vzz_axis": "at 87° to its shortest bond (to O)", "isotope": "11B", "quadrupole_coupling_size_MHz": 2.56, "highest_NQR_line_MHz": 1.29}, "B2": {"Vzz_1e21_V_per_m2": -0.57, "asymmetry": 0.41, "Vzz_axis": "at 17° to its shortest bond (to O)", "isotope": "11B", "quadrupole_coupling_size_MHz": 0.563, "highest_NQR_line_MHz": 0.289}, "B3": {"Vzz_1e21_V_per_m2": -0.45, "asymmetry": 0.26, "Vzz_axis": "at 14° to its shortest bond (to O)", "isotope": "11B", "quadrupole_coupling_size_MHz": 0.439, "highest_NQR_line_MHz": 0.222}, "B4": {"Vzz_1e21_V_per_m2": 2.51, "asymmetry": 0.29, "Vzz_axis": "at 90° to its shortest bond (to O)", "isotope": "11B", "quadrupole_coupling_size_MHz": 2.46, "highest_NQR_line_MHz": 1.25}, "B5": {"Vzz_1e21_V_per_m2": 2.65, "asymmetry": 0.28, "Vzz_axis": "at 88° to its shortest bond (to O)", "isotope": "11B", "quadrupole_coupling_size_MHz": 2.6, "highest_NQR_line_MHz": 1.31}, "O1": {"Vzz_1e21_V_per_m2": 9.21, "asymmetry": 0.91, "isotope": "17O", "quadrupole_coupling_size_MHz": 5.7, "highest_NQR_line_MHz": 1.53}, "O2": {"Vzz_1e21_V_per_m2": 7.62, "asymmetry": 0.45, "isotope": "17O", "quadrupole_coupling_size_MHz": 4.72, "highest_NQR_line_MHz": 1.37}, "O3": {"Vzz_1e21_V_per_m2": 7.75, "asymmetry": 0.65, "isotope": "17O", "quadrupole_coupling_size_MHz": 4.79, "highest_NQR_line_MHz": 1.34}, "O4": {"Vzz_1e21_V_per_m2": 8.05, "asymmetry": 0.3, "isotope": "17O", "quadrupole_coupling_size_MHz": 4.98, "highest_NQR_line_MHz": 1.47}, "O5": {"Vzz_1e21_V_per_m2": 8.8, "asymmetry": 0.26, "isotope": "17O", "quadrupole_coupling_size_MHz": 5.45, "highest_NQR_line_MHz": 1.61}, "O6": {"Vzz_1e21_V_per_m2": 7.99, "asymmetry": 0.55, "isotope": "17O", "quadrupole_coupling_size_MHz": 4.95, "highest_NQR_line_MHz": 1.41}, "O7": {"Vzz_1e21_V_per_m2": 7.75, "asymmetry": 0.55, "isotope": "17O", "quadrupole_coupling_size_MHz": 4.79, "highest_NQR_line_MHz": 1.37}, "O8": {"Vzz_1e21_V_per_m2": 10.3, "asymmetry": 0.62, "isotope": "17O", "quadrupole_coupling_size_MHz": 6.4, "highest_NQR_line_MHz": 1.8}, "O9": {"Vzz_1e21_V_per_m2": 9.31, "asymmetry": 0.6, "isotope": "17O", "quadrupole_coupling_size_MHz": 5.76, "highest_NQR_line_MHz": 1.63}}}, "structure": {"cell": {"a": 22.741, "b": 6.627, "c": 11.321, "beta": 103}, "sites": [["Cs", "8f", 0.058, 0.1916, 0.0954], ["K", "8f", 0.2292, 0.0801, 0.1728], ["B", "8f", 0.0519, 0.3189, 0.7342], ["B", "8f", 0.1362, 0.3171, 0.6294], ["B", "8f", 0.1458, 0.1513, 0.8377], ["B", "8f", 0.1525, 0.2084, 0.4262], ["B", "8f", 0.1681, 0.4422, 0.9855], ["O", "4e", 0, 0.5853, 0.25], ["O", "8f", 0.0731, 0.366, 0.6347], ["O", "8f", 0.0794, 0.1837, 0.8193], ["O", "8f", 0.1343, 0.168, 0.5297], ["O", "8f", 0.1584, 0.0677, 0.343], ["O", "8f", 0.1643, 0.491, 0.1006], ["O", "8f", 0.1666, 0.4066, 0.3997], ["O", "8f", 0.1694, 0.2337, 0.7406], ["O", "8f", 0.1743, 0.2454, 0.9563]], "relaxed_in": "r²SCAN", "starting_structure": "a measured one from the Crystallography Open Database"}, "ground_state": {"method": "r²SCAN", "program": "dft", "energy_above_hull_meV_per_atom": 1, "magnetic_order": "none"}, "notes_on_the_results": {"notes": ["By Löwdin's projections, B1's p orbital along the axis of Vzz holds 0.52 electrons, and the two across it 0.62 each on average; B4's p orbital along the axis of Vzz holds 0.53 electrons, and the two across it 0.61 each on average; B5's p orbital along the axis of Vzz holds 0.52 electrons, and the two across it 0.62 each on average. These counts move charge from anions to cations, so they compare only between sites with like neighbours, and to about 0.03 electron. In our tests an imbalance of under 0.2 electron followed the gradient poorly.", "Where the asymmetry is near 1, Vzz's sign and axis say little."]}, "run_times": {"this_property": ["r²SCAN single point with electric field gradients (62 atoms, 60 k-points): 33 s on 16 vCPUs (Intel Xeon).", "r²SCAN single point (62 atoms, 60 k-points): 41 s on 16 vCPUs (AMD EPYC).", "Together these used 20 vCPU-minutes."]}}